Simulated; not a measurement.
{"formula": "SiC", "crystal": "4H-SiC", "space_group": "P6_3mc", "property": "how much a point defect lowers the lattice thermal conductivity", "of": {"defect": "Cr on C's site", "site": "2a (0, 0, 0.1874)", "charge": 1, "unpaired_electrons": 3, "guest's_distance_from_that_site_in_r²SCAN_Å": 1.32, "masses_amu": {"Cr": 52.0, "C": 12.0}, "1e20_per_cm3_as_percent_of_the_atoms": 0.1}, "series": ["Defects on C's site in 4H-SiC, at a charge of +1, as scatterers of heat", "Cr on C's site in 4H-SiC, at each charge, as a scatterer of heat", "Cr on C's site in different crystals, at a charge of +1, as a scatterer of heat"], "method": {"programs": "VASP 6.6.1 for the forces, phono3py 4.13 for three-phonon scattering and the Boltzmann equation, FourPhonon 1.3 for four-phonon scattering, and our own scripts for the sum over the three lowest branches, isotope scattering (by Tamura's formula), relaxations, force constants and T-matrix", "steps": ["The defect's spin and starting structure were taken from a separate search of ours in VASP, among several structures. By that search's energies in r²SCAN, set against HSE06's band edges, this is its stable charge for Fermi levels from 0.72 to 2.14 eV above the valence-band top, in a gap of 3.14 eV.", "It was relaxed in r²SCAN in supercells of 72 and 256 sites, and from r²SCAN's structure in HSE06 and in PBEsol in 72, each at that method's own lattice constants, in a uniform background charge, with its spin held. Since one k-point can distort a defect in the small supercell, r²SCAN relaxed it there with 3 symmetric ones, and the force that one alone then leaves was taken out of the other two methods' relaxations. Its distances and stretching constants are given for the large supercell in r²SCAN, and for the small one in the other two. ", "In each of those, force constants were calculated for the guest and its first neighbours, and for any far-moved or spin-bearing atoms and their neighbours, by moves of ±0.02 Å, with symmetry used for equivalent atoms. In r²SCAN's small supercell that was done for the nearest 21 atoms, out to about the second neighbours, and every method takes the outer ones' part from there. HSE06 and PBEsol take the change from the small supercell to the large one from r²SCAN. Further out, to about 8 Å, the change in the force constants comes from the defect's strain and the pure crystal's third-order constants.", "Each phonon's rate of scattering is the T-matrix's, which holds to all orders for one defect in an endless crystal (after Mingo and others, 2010). It's averaged over the defect's orientations, multiplied by the concentration, and added to the phonon's other rates. A rate that is given for a frequency is a weighted mean over the phonons within about 12% of it, each scaled to it as the fourth power (or within about 20% and as the square, for the pure crystal's). So near a sharp resonance it can be far from the rate at that very frequency. Mass and bonds interfere, so their separate parts don't add up to the whole. A resonance here is a frequency at which one scattering channel's phase shift rises through an odd multiple of π/2, where that channel scatters as strongly as it can. It may be sharp or very broad, and is counted only if the shift goes on by at least 0.1π before it falls back. The shifts are found with the crystal's spectrum smoothed over about 0.2% of its highest frequency, so a resonance that needs a sharper feature of that spectrum, such as a flat band's edge, isn't counted. In 200 tests on coarser grids of frequencies and wavevectors, 96% gave the same result within 3%. In the others the lowest resonance moved by up to 60%, or was found on only one grid.", "The pure crystal was relaxed in each method, at 0 K and with no thermal expansion. HSE06's was relaxed in r²SCAN with the hybrid's change in the forces and stress added, as found in a supercell of 72 atoms.", "Its harmonic force constants come from moving each atom by ±0.02 Å, in r²SCAN in a supercell of 256 atoms. HSE06's and PBEsol's are those, plus the method's own difference from r²SCAN in 72 atoms. Each supercell has one k-point, away from Γ, and a cutoff of 420 eV. The dipoles' long-range part has VASP's Born charges in PBEsol, and the electronic permittivity in r²SCAN from our DFT code. It's multiplied by 1.02 in HSE06 and 0.92 in PBEsol, as fitted to their distant force constants.", "Its third- and fourth-order constants were fitted to the forces in small, randomly shaken supercells, in r²SCAN and in PBEsol. HSE06 has no fit of its own. It takes r²SCAN's, with the third order multiplied by 1.03, the ratio of the two methods' cubic forces in one shaken supercell.", "The conductivity is the lattice's alone, with three-phonon, four-phonon and natural isotope scattering, and is a mean over directions unless one is named. Relaxation times were summed over a mesh of 3,703 wavevectors, except in the three lowest branches, which our own script summed over 6,000 distinct ones that crowd towards Γ. There the three- and four-phonon rates are interpolated, with the three-phonon ones near Γ calculated on meshes two and four times as fine. For longer waves than were calculated, both are taken to fall as the square of the frequency. What the full solution of the Boltzmann equation adds to the relaxation times' result was taken from a mesh of 1,125 wavevectors, and the tunnelling between branches was added."], "known_error": "This method missed our pass mark against measurements at 300 K. For 11 impurities that give few free carriers, r²SCAN's added thermal resistivity is typically off by a factor of 1.6, either way, where the mark was 1.5. The worst three are off by 2.5 to 3, and the conductivity itself typically by 22%. Of 21 pairs of their samples that differ clearly, 15 are in the right order. A twelfth impurity gave no result. It's much worse for dopants that give free carriers. For five in Si, 3C-SiC and GaN, the measured added resistivity is typically four times r²SCAN's, and can be far more, probably because the carriers' own scattering is left out. So these values aren't those of a crystal with that many free carriers. The change in the force constants is cut off beyond the nearest atoms, in every method alike. Against r²SCAN's own forces for a frozen sound wave, on ten dopants, that put the bonds' part of the scattering off by about 10% in the middle of the acoustic band, and by a typical factor of 1.5 (2.7 at worst) at the lowest frequencies tested, either way. Against published calculations of 12 defects, r²SCAN's added resistivity is within 40% for nine. For three shallow dopants it's about two to four times smaller than theirs, which we haven't explained."}, "results": {"r²SCAN": {"mean_conductivity_at_300_K_without_free_carriers_W_per_m_K": {"pure": 412, "1e17 per cm³": 409, "1e18 per cm³": 389, "1e19 per cm³": 291, "1e20 per cm³": 142, "1e21 per cm³": 51.6}, "defects_per_cm3_that_lower_it_by": {"a tenth": 2e+18, "half": 3.5e+19}, "with_1e20_defects_per_cm3": {"fall_at_300_K_percent": 66, "added_thermal_resistivity_at_300_K_m_K_per_kW": 4.6, "conductivity_at_300_K_with_part_of_the_scattering_W_per_m_K": {"the change of mass alone": 235, "the change of the bonds alone": 167}, "other_conductivities_W_per_m_K": {"across c, at 300 K": {"pure": 438, "with_defects": 142}, "along c, at 300 K": {"pure": 360, "with_defects": 141}, "at 200 K": {"pure": 898, "with_defects": 236}, "at 400 K": {"pure": 260, "with_defects": 106}, "at 600 K": {"pure": 150, "with_defects": 74.4}, "with boundaries that limit free paths to 20 nm, at 300 K": {"pure": 32.1, "with_defects": 21.4}, "with boundaries that limit free paths to 100 nm, at 300 K": {"pure": 93.8, "with_defects": 39.8}, "with boundaries that limit free paths to 1000 nm, at 300 K": {"pure": 233, "with_defects": 65.5}}, "below_which_half_of_the_heat_is_carried_by_relaxation_times_at_300_K": {"frequency_THz": {"pure": 5.1}, "free_path_nm": {"pure": 700}}, "mean_scattering_rates_of_phonons_at_300_K_per_ns": {"2 THz": {"by_the_defects": 0.66, "by_their_mass_alone": 0.16, "by_their_bonds_alone": 0.43, "in_the_pure_crystal": 1.9}, "3 THz": {"by_the_defects": 5.6, "by_their_mass_alone": 0.92, "by_their_bonds_alone": 2.9, "in_the_pure_crystal": 6.6}, "4 THz": {"by_the_defects": 85, "by_their_mass_alone": 3.7, "by_their_bonds_alone": 15, "in_the_pure_crystal": 6.6}, "6 THz": {"by_the_defects": 140, "by_their_mass_alone": 44, "by_their_bonds_alone": 140, "in_the_pure_crystal": 22}, "8 THz": {"by_the_defects": 230, "by_their_mass_alone": 120, "by_their_bonds_alone": 190, "in_the_pure_crystal": 30}, "12 THz": {"by_the_defects": 160, "by_their_mass_alone": 46, "by_their_bonds_alone": 160, "in_the_pure_crystal": 100}}}, "lowest_resonance": {"frequency_THz": 4.5}, "the_guest's_neighbours": [{"to": "1 C", "distance_Å": 2.15, "stretching_constant_eV_per_Å2": 6.1}, {"to": "2 C", "distance_Å": 2.16, "stretching_constant_eV_per_Å2": 5.7}, {"to": "3 Si", "distance_Å": 2.19, "stretching_constant_eV_per_Å2": 13.9}, {"to": "1 Si", "distance_Å": 3.03, "stretching_constant_eV_per_Å2": -1.6}], "C's_neighbours_in_the_pure_crystal": [{"to": "4 Si", "distance_Å": 1.89, "stretching_constant_eV_per_Å2": 10.1}], "principal_stiffnesses_against_moving_that_atom_alone_eV_per_Å2": {"Cr": [13.9, 27.3, 27.6], "C in the pure crystal": [25.3, 25.3, 25.5]}}, "HSE06": {"mean_conductivity_at_300_K_without_free_carriers_W_per_m_K": {"pure": 454, "1e17 per cm³": 450, "1e18 per cm³": 425, "1e19 per cm³": 311, "1e20 per cm³": 148, "1e21 per cm³": 53.2}, "defects_per_cm3_that_lower_it_by": {"a tenth": 1.7e+18, "half": 3e+19}, "with_1e20_defects_per_cm3": {"fall_at_300_K_percent": 67, "added_thermal_resistivity_at_300_K_m_K_per_kW": 4.6, "conductivity_at_300_K_with_part_of_the_scattering_W_per_m_K": {"the change of mass alone": 251, "the change of the bonds alone": 173}, "other_conductivities_W_per_m_K": {"across c, at 300 K": {"pure": 482, "with_defects": 148}, "along c, at 300 K": {"pure": 396, "with_defects": 148}, "at 200 K": {"pure": 973, "with_defects": 242}, "at 400 K": {"pure": 287, "with_defects": 111}, "at 600 K": {"pure": 165, "with_defects": 78.4}, "with boundaries that limit free paths to 20 nm, at 300 K": {"pure": 33.0, "with_defects": 21.9}, "with boundaries that limit free paths to 100 nm, at 300 K": {"pure": 98.2, "with_defects": 40.6}, "with boundaries that limit free paths to 1000 nm, at 300 K": {"pure": 251, "with_defects": 66.9}}, "below_which_half_of_the_heat_is_carried_by_relaxation_times_at_300_K": {"frequency_THz": {"pure": 5.1}, "free_path_nm": {"pure": 820}}, "mean_scattering_rates_of_phonons_at_300_K_per_ns": {"2 THz": {"by_the_defects": 0.67, "by_their_mass_alone": 0.16, "by_their_bonds_alone": 0.44, "in_the_pure_crystal": 1.8}, "3 THz": {"by_the_defects": 5.7, "by_their_mass_alone": 0.93, "by_their_bonds_alone": 2.9, "in_the_pure_crystal": 6.0}, "4 THz": {"by_the_defects": 86, "by_their_mass_alone": 3.7, "by_their_bonds_alone": 16, "in_the_pure_crystal": 5.9}, "6 THz": {"by_the_defects": 150, "by_their_mass_alone": 44, "by_their_bonds_alone": 140, "in_the_pure_crystal": 20}, "8 THz": {"by_the_defects": 230, "by_their_mass_alone": 110, "by_their_bonds_alone": 190, "in_the_pure_crystal": 30}, "12 THz": {"by_the_defects": 170, "by_their_mass_alone": 45, "by_their_bonds_alone": 160, "in_the_pure_crystal": 91}}}, "lowest_resonance": {"frequency_THz": 4.5}, "the_guest's_neighbours": [{"to": "1 C", "distance_Å": 2.12, "stretching_constant_eV_per_Å2": 6.9}, {"to": "2 C", "distance_Å": 2.15, "stretching_constant_eV_per_Å2": 5.7}, {"to": "2 Si", "distance_Å": 2.18, "stretching_constant_eV_per_Å2": 14.5}, {"to": "1 Si", "distance_Å": 2.19, "stretching_constant_eV_per_Å2": 13.6}, {"to": "1 Si", "distance_Å": 3.03, "stretching_constant_eV_per_Å2": -1.7}], "C's_neighbours_in_the_pure_crystal": [{"to": "4 Si", "distance_Å": 1.88, "stretching_constant_eV_per_Å2": 10.6}], "principal_stiffnesses_against_moving_that_atom_alone_eV_per_Å2": {"Cr": [14.5, 27.4, 27.5], "C in the pure crystal": [26.1, 26.1, 26.2]}}, "PBEsol": {"mean_conductivity_at_300_K_without_free_carriers_W_per_m_K": {"pure": 415, "1e17 per cm³": 411, "1e18 per cm³": 387, "1e19 per cm³": 283, "1e20 per cm³": 126, "1e21 per cm³": 42.8}, "defects_per_cm3_that_lower_it_by": {"a tenth": 1.7e+18, "half": 2.8e+19}, "with_1e20_defects_per_cm3": {"fall_at_300_K_percent": 70, "added_thermal_resistivity_at_300_K_m_K_per_kW": 5.5, "conductivity_at_300_K_with_part_of_the_scattering_W_per_m_K": {"the change of mass alone": 232, "the change of the bonds alone": 142}, "other_conductivities_W_per_m_K": {"across c, at 300 K": {"pure": 440, "with_defects": 126}, "along c, at 300 K": {"pure": 363, "with_defects": 126}, "at 200 K": {"pure": 888, "with_defects": 195}, "at 400 K": {"pure": 262, "with_defects": 97.2}, "at 600 K": {"pure": 151, "with_defects": 70.6}, "with boundaries that limit free paths to 20 nm, at 300 K": {"pure": 31.6, "with_defects": 21.2}, "with boundaries that limit free paths to 100 nm, at 300 K": {"pure": 92.0, "with_defects": 39.3}, "with boundaries that limit free paths to 1000 nm, at 300 K": {"pure": 230, "with_defects": 61.8}}, "below_which_half_of_the_heat_is_carried_by_relaxation_times_at_300_K": {"frequency_THz": {"pure": 4.9}, "free_path_nm": {"pure": 850}}, "mean_scattering_rates_of_phonons_at_300_K_per_ns": {"2 THz": {"by_the_defects": 1.3, "by_their_mass_alone": 0.18, "by_their_bonds_alone": 0.84, "in_the_pure_crystal": 2.2}, "3 THz": {"by_the_defects": 26, "by_their_mass_alone": 1.1, "by_their_bonds_alone": 7.2, "in_the_pure_crystal": 6.0}, "4 THz": {"by_the_defects": 160, "by_their_mass_alone": 4.6, "by_their_bonds_alone": 77, "in_the_pure_crystal": 5.8}, "6 THz": {"by_the_defects": 160, "by_their_mass_alone": 60, "by_their_bonds_alone": 90, "in_the_pure_crystal": 23}, "8 THz": {"by_the_defects": 200, "by_their_mass_alone": 90, "by_their_bonds_alone": 170, "in_the_pure_crystal": 35}, "12 THz": {"by_the_defects": 170, "by_their_mass_alone": 43, "by_their_bonds_alone": 160, "in_the_pure_crystal": 100}}}, "lowest_resonance": {"frequency_THz": 3.7}, "the_guest's_neighbours": [{"to": "1 C", "distance_Å": 2.1, "stretching_constant_eV_per_Å2": 7.0}, {"to": "2 C", "distance_Å": 2.12, "stretching_constant_eV_per_Å2": 6.0}, {"to": "2 Si", "distance_Å": 2.19, "stretching_constant_eV_per_Å2": 13.2}, {"to": "1 Si", "distance_Å": 2.2, "stretching_constant_eV_per_Å2": 12.3}, {"to": "1 Si", "distance_Å": 3.13, "stretching_constant_eV_per_Å2": -2.1}], "C's_neighbours_in_the_pure_crystal": [{"to": "4 Si", "distance_Å": 1.89, "stretching_constant_eV_per_Å2": 10.2}], "principal_stiffnesses_against_moving_that_atom_alone_eV_per_Å2": {"Cr": [12.2, 26.5, 26.8], "C in the pure crystal": [24.3, 24.3, 24.3]}}}, "agreement": "At 300 K, 1e20 of these defects per cm³ lower the mean conductivity by 66% in r²SCAN, 67% in HSE06 and 70% in PBEsol. So the methods roughly agree on the added resistivity, whose largest value is 1.21 times the smallest. Beside that of the C that it replaces, the guest's mean stiffness is 10% lower in r²SCAN, 11% lower in HSE06 and 10% lower in PBEsol. In every method the change of the bonds alone scatters more than that of mass. The lowest resonance is at 4.5 THz in r²SCAN, 4.5 THz in HSE06 and 3.7 THz in PBEsol.", "structure": {"host": {"cell_in_Å": {"r²SCAN": {"a": 3.076, "c": 10.071}, "HSE06": {"a": 3.069, "c": 10.048}, "PBEsol": {"a": 3.079, "c": 10.08}}, "sites_in_r²SCAN": [["Si", "2a", 0.0, 0.0, 0.0], ["Si", "2b", 0.3333, 0.6667, 0.25], ["C", "2a", 0.0, 0.0, 0.1874], ["C", "2b", 0.3333, 0.6667, 0.4381]], "starting_structure": "a calculated one from the Alexandria database"}, "the_guest's_place_in_r²SCAN_as_fractions_of_the_cell": [0.466, 0.233, 0.144], "nearby_atoms_in_r²SCAN_in_Å_from_the_guest_with_x_along_a_and_y_in_the_plane_of_a_and_b": [["Cr", 0.0, 0.0, 0.0], ["C", 0.45, 0.26, -2.08], ["C", 2.01, -0.63, 0.45], ["C", 0.46, 2.06, 0.45], ["Si", -1.2, 1.35, 1.23], ["Si", -1.22, -0.7, -1.68], ["Si", 0.56, -1.71, 1.23], ["Si", 2.03, -0.66, -1.48], ["Si", 2.03, 1.17, 1.13], ["Si", 0.44, 2.09, -1.48], ["Si", -2.47, -1.43, 1.0]]}, "notes": {"on all the methods": ["These values are for this defect alone, spread at random, with no clusters or precipitates. The higher concentrations may be far more than the crystal can dissolve.", "A charged defect comes with free carriers or with other defects that balance its charge, and their own scattering is left out, as is any heat that carriers conduct. For a shallow dopant, the free carriers can scatter more than the dopant does.", "The charge's pull on the ions is included only within the supercell. In 16 tests in r²SCAN, carrying it on to 11 Å by Coulomb's law typically raised the added resistivity by about 10% (from −4 to +21%), so it's probably a little low here, unless other charges screen that pull. The rates at the lowest frequencies typically rose by half, and at most nearly threefold, while some others fell. In 56 more tests it moved the lowest resonance by over 10% in about a tenth, and at most by a factor of two.", "Scattering by the defect's spin, or by its hopping between equivalent distortions, is left out.", "In r²SCAN the guest has moved 1.3 Å off the site of the C that it replaces, so it isn't a plain substitution, and is more like an interstitial beside a vacancy.", "Spin–orbit coupling is left out.", "In r²SCAN, the added resistivity at 1e20 per cm³ changes by 3.5% without the finest mesh of wavevectors, by relaxation times, and by 1.1% if the second neighbours' own force constants come from the strain alone.", "In the small supercell, one k-point leaves a force of up to 0.17 eV/Å in r²SCAN on the structure that was relaxed with several. So the defect feels its periodic images strongly there, and the other methods' differences from r²SCAN are less sure.", "The pure crystal's own force constants and scattering rates were calculated once beforehand, in 392 core-hours, which the runs below leave out.", "VASP prints its BRMIX warning once in a charged cell's first, rough run, since that starts from neutral atoms' density. That one is harmless."]}, "run_times": ["r²SCAN relaxation in VASP, 2 runs (72 to 256 atoms): 640 to 2,951 s each on 32 vCPUs (AMD EPYC, Intel Xeon).", "r²SCAN relaxation in VASP (72 atoms): 134 s on 16 vCPUs (Intel Xeon).", "r²SCAN force constants in VASP, 3 runs (72 atoms): 1,332 to 1,855 s each on 16 vCPUs (AMD EPYC, Intel Xeon).", "the change in the force constants, and the supercell's stability, 4 runs: 1 to 2 s each on 4 vCPUs (AMD EPYC, Intel Xeon).", "r²SCAN force constants in VASP, 6 runs (256 atoms): 2,843 to 4,830 s each on 32 vCPUs (AMD EPYC, Intel Xeon).", "the T-matrix, and the Boltzmann equation in phono3py, 3 runs: 242 to 247 s each on 16 vCPUs (Intel Xeon).", "the scattering's phase shifts, for any resonances, 3 runs: 79 to 84 s each on 16 vCPUs (AMD EPYC).", "HSE06 relaxation in VASP (72 atoms): 520 s on 16 vCPUs (Intel Xeon).", "HSE06 single point, with the orbitals' phases, in VASP (72 atoms): 419 s on 16 vCPUs (Intel Xeon).", "HSE06 force constants in VASP, 3 runs (72 atoms): 1,399 to 2,658 s each on 16 vCPUs (AMD EPYC, Intel Xeon).", "PBEsol relaxation in VASP (72 atoms): 207 s on 16 vCPUs (AMD EPYC).", "PBEsol force constants in VASP (72 atoms): 1,107 s on 16 vCPUs (Intel Xeon)."]}